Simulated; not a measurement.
{"formula": "K2CaCuBr5", "space_group": "Cmc2_1", "property": "electric field gradients and quadrupole couplings", "method": {"name": "r²SCAN+rVV10", "program": "dft", "known_error": "In our tests on 74 crystals, 83 quadrupole couplings of various elements lay typically 10% from the measured ones, and within 25% four times in five, though small ones can be far off."}, "notes": ["The gradients are for atoms at rest. Vzz is the tensor's principal value of largest size. A coupling is the size of eQVzz/h, for the isotope's tabulated quadrupole moment Q (Stone, IAEA, INDC(NDS)-0833, 2021). A site's number counts its element's sites in the structure's order.", "The remaining notes are on the crystal's structure and ground state.", "r²SCAN binds monovalent Cu in halides too weakly against divalent Cu and the metal, by 0.3 to 0.5 eV for each Cu atom in our tests against measurement. So it makes the real CuCl, CuBr and CuI unstable, and halides with less Cu too stable.", "r²SCAN+rVV10 puts Cu's and Ag's filled d levels too high, so such a compound's gap is typically 1 to 2 eV too narrow, and can close."], "caution": "Some of these results are doubtful; see the notes after them.", "values": {"sites": {"K1": {"Vzz_1e21_V_per_m2": 1.14, "asymmetry": 0.87, "isotope": "39K", "quadrupole_coupling_size_MHz": 1.66, "highest_NQR_line_MHz": 0.929}, "K2": {"Vzz_1e21_V_per_m2": 1.11, "asymmetry": 0.14, "isotope": "39K", "quadrupole_coupling_size_MHz": 1.62, "highest_NQR_line_MHz": 0.811}, "Ca": {"Vzz_1e21_V_per_m2": -1.09, "asymmetry": 0.65, "isotope": "43Ca", "quadrupole_coupling_size_MHz": 1.08, "highest_NQR_line_MHz": 0.22}, "Cu": {"Vzz_1e21_V_per_m2": 3.67, "asymmetry": 0.44, "Vzz_axis": "towards a neighbouring Br", "isotope": "63Cu", "quadrupole_coupling_size_MHz": 19.5, "highest_NQR_line_MHz": 10.1}, "Br1": {"Vzz_1e21_V_per_m2": 14.7, "asymmetry": 0.4, "isotope": "79Br", "quadrupole_coupling_size_MHz": 110, "highest_NQR_line_MHz": 56.2}, "Br2": {"Vzz_1e21_V_per_m2": -7.35, "asymmetry": 0.32, "isotope": "79Br", "quadrupole_coupling_size_MHz": 54.9, "highest_NQR_line_MHz": 27.9}, "Br3": {"Vzz_1e21_V_per_m2": 4.97, "asymmetry": 0.53, "isotope": "79Br", "quadrupole_coupling_size_MHz": 37.1, "highest_NQR_line_MHz": 19.4}, "Br4": {"Vzz_1e21_V_per_m2": -3.62, "asymmetry": 0.68, "isotope": "79Br", "quadrupole_coupling_size_MHz": 27.0, "highest_NQR_line_MHz": 14.5}, "Br5": {"Vzz_1e21_V_per_m2": 13.8, "asymmetry": 0.24, "isotope": "79Br", "quadrupole_coupling_size_MHz": 103, "highest_NQR_line_MHz": 51.8}}}, "structure": {"cell": {"a": 4.225, "b": 18.598, "c": 13.401}, "sites": [["K", "4a", 0, 0.1159, 0], ["K", "4a", 0, 0.1201, 0.3542], ["Ca", "4a", 0, 0.1947, 0.6664], ["Cu", "4a", 0, 0.4446, 0.2641], ["Br", "4a", 0, 0.0397, 0.6719], ["Br", "4a", 0, 0.2993, 0.0194], ["Br", "4a", 0, 0.3096, 0.3171], ["Br", "4a", 0, 0.3471, 0.6768], ["Br", "4a", 0, 0.5015, 0.4243]], "relaxed_in": "r²SCAN+rVV10", "starting_structure": "a calculated one from the Alexandria database"}, "ground_state": {"method": "r²SCAN+rVV10", "program": "dft", "energy_above_hull_meV_per_atom": 6, "magnetic_order": "none"}, "notes_on_the_results": {"notes": ["By Löwdin's projections, Cu's d orbitals hold 9.91 electrons, and dxy + dx²−y² − (dxz + dyz)/2 − dz² is 0.00, with z along the axis of Vzz. These counts move charge from anions to cations, so they compare only between sites with like neighbours, and to about 0.03 electron. A positive imbalance makes Vzz more positive, but uneven p orbitals, which aren't counted, often outweigh it.", "Where the asymmetry is near 1, Vzz's sign and axis say little."]}, "run_times": {"this_property": ["r²SCAN+rVV10 single point with electric field gradients (18 atoms, 80 k-points): 28 s on 16 vCPUs (Intel Xeon).", "r²SCAN+rVV10 single point (18 atoms, 80 k-points): 29 s on 16 vCPUs (Intel Xeon).", "Together these used 15 vCPU-minutes."]}}